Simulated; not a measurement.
{"formula": "Rb4La3AcTe8", "space_group": "R-3m", "property": "Bader charges", "method": {"name": "r²SCAN+rVV10, with Bader's analysis of the density", "program": "our DFT code", "known_error": "In our tests on over 100 crystals, our DFT code's and VASP's mean charges of an element differed by 0.01 e in the median, and by about 0.3 e at most, in perchlorates, where our DFT code's match a calculation with all the electrons."}, "notes": ["A Bader charge is not an oxidation state: in a salt it's usually smaller, and in an alloy it also counts how the atoms share the space.", "Our own script averages the atoms' charges, and gives any maximum of the density on a bond between two like atoms of a non-metal or metalloid to those atoms.", "The values leave out spin–orbit coupling.", "The remaining notes are on the crystal's structure and ground state.", "The gap in r²SCAN+rVV10 is typically 20 to 30% too narrow, by our tests.", "With spin–orbit coupling a gap in r²SCAN+rVV10 is usually too narrow, so it needn't be nearer the real one than the gap without."], "structure": {"cell": {"a": 9.494, "c": 25.266}, "sites": [["Rb", "3a", 0, 0, 0], ["Rb", "9e", 0.5, 0, 0], ["La", "9d", 0.5, 0, 0.5], ["Ac", "3b", 0, 0, 0.5], ["Te", "6c", 0, 0, 0.2363], ["Te", "18h", 0.1634, 0.8366, 0.0958]], "relaxed_in": "r²SCAN+rVV10", "starting_structure": "a calculated one from the Alexandria database"}, "values": {"mean_charges_e": {"Rb": 0.78, "La": 1.77, "Ac": 1.91, "Te": -1.3}, "mean_basin_volumes_Å3": {"Rb": 30.3, "La": 24.1, "Ac": 27.5, "Te": 54.5}}, "ground_state": {"method": "r²SCAN+rVV10", "program": "our DFT code", "energy_above_hull_meV_per_atom": 2, "magnetic_order": "none"}, "run_times": {"this_property": ["Our DFT code, r²SCAN+rVV10 single point with Bader charges (16 atoms, 4×4×4 k-mesh): 62 s on 4 vCPUs (Intel Xeon)."]}}